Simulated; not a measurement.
{"formula": "TlCuHfSe3", "space_group": "Cmcm", "property": "dielectric response", "method": {"name": "r²SCAN perturbation theory, at 0 K", "program": "dft", "known_error": "In our tests against measurements, in r²SCAN, electronic permittivities over 5, in transition metals' compounds, were typically 16% too high (12 crystals), and static ones over 40 were from 6 to 130% too high, the largest worst (8, mostly measured at room temperature)."}, "notes": ["In our tests on crystals that have gaps under 1.5 eV and no Pb or Bi, the electronic permittivity was up to 40% off.", "Our six compounds of Cu had electronic permittivities 15 to 38% too high.", "The indices and the reflectance, at normal incidence, hold well below the gap and above the vibrations, and the polarisability is by Clausius and Mossotti's relation. A single permittivity is a mean over directions, and the single index and the reflectance follow from the mean electronic permittivity. The principal indices are listed lowest first, and the birefringence is their spread.", "Tensors have x along a and y in the plane of a and b, and a Born tensor is that of the atom at its site's listed position, with a row for each direction of the field. An element's sites are numbered in the structure's order.", "The listed frequencies are harmonic, at Γ and transverse, with each degenerate set given once. Stability away from Γ wasn't calculated.", "The values leave out spin–orbit coupling.", "The remaining notes are on the crystal's structure and ground state.", "r²SCAN puts Cu's and Ag's filled d levels too high, so such a compound's gap is typically 0.6 to 1.1 eV too narrow, and can close."], "caution": "Some of these results are doubtful; see the notes after them.", "structure": {"cell": {"a": 3.848, "b": 14.698, "c": 10.142}, "sites": [["Tl", "4c", 0, 0.2516, 0.25], ["Cu", "4c", 0, 0.5375, 0.25], ["Hf", "4a", 0, 0, 0], ["Se", "4c", 0, 0.9355, 0.25], ["Se", "8f", 0, 0.3758, 0.549]], "relaxed_in": "r²SCAN", "starting_structure": "a calculated one from the Materials Project"}, "values": {"static_permittivity": 44.9, "electronic_permittivity": 10.4, "ionic_permittivity": 34.4, "refractive_index": 3.23, "principal_refractive_indices": [2.912, 3.372, 3.39], "birefringence": 0.478, "reflectance_below_the_gap": 0.278, "electronic_polarisability_Å3_per_formula_unit": 26.0, "static_permittivity_tensor": [[45.2, 0, 0], [0, 23.8, 0], [0, 0, 65.6]], "electronic_permittivity_tensor": [[11.4, 0, 0], [0, 8.48, 0], [0, 0, 11.5]], "born_charges_e": [{"site": "Tl", "mean": 2.39, "tensor": [[1.91, 0, 0], [0, 3.28, 0], [0, 0, 1.98]]}, {"site": "Cu", "mean": 0.15, "tensor": [[0.25, 0, 0], [0, 0.34, 0], [0, 0, -0.14]]}, {"site": "Hf", "mean": 6.01, "tensor": [[7.43, 0, 0], [0, 3.01, -0.36], [0, -0.13, 7.58]]}, {"site": "Se1", "mean": -2.77, "tensor": [[-1.45, 0, 0], [0, -1.85, 0], [0, 0, -5.01]]}, {"site": "Se2", "mean": -2.89, "tensor": [[-4.07, 0, 0], [0, -2.39, 0.16], [0, 0.65, -2.21]]}], "infrared_active_frequencies_cm-1": [27, 35, 51, 53, 53, 60, 87, 94, 120, 143, 170, 172, 174, 184, 205, 213], "permittivity_that_each_adds": [1.52, 0.16, 4.47, 1.91, 13.0, 1.1, 0.0, 9.18, 0.05, 2.33, 0.14, 0.0, 0.05, 0.1, 0.34, 0.02], "other_optical_frequencies_cm-1": [30, 40, 42, 43, 62, 67, 86, 94, 137, 138, 156, 168, 173, 181, 197, 197, 212], "highest_polar_longitudinal_frequency_cm-1": 220}, "ground_state": {"method": "r²SCAN", "program": "dft", "energy_above_hull_meV_per_atom": 0, "magnetic_order": "none"}, "notes_on_the_results": {"notes": ["The k-mesh may be coarse for the vibrations. It wasn't refined further, since a small error in their forces would change the static permittivity by under 4%.", "The least direct gap is only 0.74 eV in r²SCAN, whose gaps are usually too narrow, so the electronic permittivity and the figures that grow with it may be too large. In our tests r²SCAN's ε∞ was 7% above measurement in GaAs, but 29% in Cu₂O, whose band edge has d states.", "Of the 34.4 that the ions add to the mean permittivity, 13.0 comes from the vibration at 53 cm⁻¹ (kinetic energy 34% Se, 29% Hf and 28% Cu), 9.18 from that at 94 cm⁻¹ (64% Se and 34% Hf) and 4.47 from that at 51 cm⁻¹ (69% Tl and 20% Se). The lowest vibration that adds 0.1 or more is at 27 cm⁻¹ (54% Tl and 40% Hf), and adds 1.52. The polar vibrations' mean frequency, weighted by what each adds and taken over inverse squares, is 57 cm⁻¹.", "The lowest optical vibration's kinetic energy is 54% Tl and 40% Hf, and the highest one's 59% Se and 35% Cu.", "The structure's symmetry forbids piezoelectricity."]}, "run_times": {"this_property": ["r²SCAN DFPT Γ-point phonons, permittivity and Born charges with their ground state (12 atoms, 144 k-points, further k-points of its own for the field's response): 4.6 min on 16 vCPUs (Intel Xeon)."]}}